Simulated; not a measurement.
{"series": "A free film of ZrO2 with faces that come from the fluorite cube's {100}, 4 layers of cations thick, at its crystal's own lattice, bare", "what_changes": "the phase and its face", "about": "These values are gathered from the members' own records, and the series may have further members that aren't given here. A pair of members is compared in the methods that have both. The methods disagree on it if two put it in opposite orders, each by more than any stated margin, and it's otherwise too close to tell if one is within that margin. Signs are counted likewise. A percentage is null where the mean size is within the margin. Agreement between methods doesn't show that they're right.", "quantities": [{"quantity": "the mean surface energy of its two faces, in J/m²", "methods_and_checks": ["Single points, in VASP unless another code is named, on r²SCAN+rVV10 structures that the learned potential PET-MAD searched, at 0 K with static nuclei. One-shot HSE06 is HSE06's energy and levels on r²SCAN+rVV10's orbitals, without self-consistency. r²SCAN+rVV10's bare surface energies, as means over Wulff shapes, against 17 measured on oxides, nearly all by calorimetry on powders: 28% off on average (our mark is 25%), and 7 are too large in size; the changes between them are 79% off (mark 50%), and 37 of 49 go the right way. This missed our marks. The measurements disagree too: monoclinic ZrO2 has 3.45 J/m² by its heat of solution (Radha et al., 2009), and 1.93 by that of adsorbing water (Drazin and Castro, 2015). r²SCAN+rVV10's shifts of the outer atoms, against 18 from diffraction on TiO2, Al2O3, MgO and ZnO: 64% off on average (our mark is 40%), and 12 are too large in size; 16 of 18 have the right sign. This missed our marks. A search with twice the effort, from another seed, found a lower form, by over 0.02 J/m², in 0 of 40 bare films that keep their phase. The largest gain was 0.00 J/m², or 0% of their mean surface energy. The records give the forms so found, but a film with no such start may have missed as much."], "members": [{"member": "antipolar orthorhombic (Pbca), (001)", "note": "A film that we count as having left this phase is 0.21 J/m² lower in r²SCAN+rVV10. It narrowly fails our marks itself, but is counted as keeping its phase, since it has a thicker film's faces. Any faces with which it leaves its phase are passed over, so its faces needn't be those that it has at other thicknesses. It was cut through a plane of cations, which left at least one face grooved or stepped, with its outer plane only partly filled. Its layers here are equal groups of cations in order of their heights as cut, and one may span two planes.", "r²SCAN+rVV10": 1.958, "r²SCAN": 1.698, "PBEsol": 1.554, "LDA": 1.801, "one-shot HSE06": 1.562}, {"member": "antipolar orthorhombic (Pbca), (010)", "note": "A film that we count as having left this phase is 0.20 J/m² lower in r²SCAN+rVV10. Any faces with which it leaves its phase are passed over, so its faces needn't be those that it has at other thicknesses.", "r²SCAN+rVV10": 1.934, "r²SCAN": 1.684, "PBEsol": 1.541, "LDA": 1.763, "one-shot HSE06": 1.511}, {"member": "antipolar orthorhombic (Pbca), (100)", "note": "A film that we count as having left this phase is 0.32 J/m² lower in r²SCAN+rVV10. Any faces with which it leaves its phase are passed over, so its faces needn't be those that it has at other thicknesses.", "r²SCAN+rVV10": 2.108, "r²SCAN": 1.871, "PBEsol": 1.719, "LDA": 1.942, "one-shot HSE06": 1.748, "HSE06": 1.744}, {"member": "cubic (Fm-3m), (100)", "note": "It has left its phase, as it was cut, and its middle fits the tetragonal (P4₂/nmc) crystal."}, {"member": "monoclinic (P2₁/c), (001)", "r²SCAN+rVV10": 1.792, "r²SCAN": 1.553, "PBEsol": 1.522, "LDA": 1.814, "one-shot HSE06": 1.449, "HSE06": 1.45}, {"member": "monoclinic (P2₁/c), (010)", "note": "It has left its phase, as it was cut. The levels' k-mesh misses the film's lowest empty level, so its electron affinity and gap aren't given."}, {"member": "monoclinic (P2₁/c), (100)", "r²SCAN+rVV10": 1.941, "r²SCAN": 1.724, "PBEsol": 1.59, "LDA": 1.811, "one-shot HSE06": 1.62, "HSE06": 1.618}, {"member": "non-polar orthorhombic (Pbcn), (001)", "note": "It has left its phase, as it was cut. ZrO2's free Pbcn crystal isn't quite a minimum in r²SCAN+rVV10. "}, {"member": "non-polar orthorhombic (Pbcn), (100)", "note": "It has left its phase, as it was cut. ZrO2's free Pbcn crystal isn't quite a minimum in r²SCAN+rVV10. "}, {"member": "polar orthorhombic (Pca2₁), (001)", "note": "It has left its phase, as it was cut."}, {"member": "polar orthorhombic (Pca2₁), (010)", "note": "A film that we count as having left this phase is 0.32 J/m² lower in r²SCAN+rVV10. Any faces with which it leaves its phase are passed over, so its faces needn't be those that it has at other thicknesses.", "r²SCAN+rVV10": 2.073, "r²SCAN": 1.845, "PBEsol": 1.691, "LDA": 1.91, "one-shot HSE06": 1.728, "HSE06": 1.725}, {"member": "polar orthorhombic (Pca2₁), (100)", "note": "A film that we count as having left this phase is 0.44 J/m² lower in r²SCAN+rVV10. Any faces with which it leaves its phase are passed over, so its faces needn't be those that it has at other thicknesses. The lowest form with which it passes our marks differs from those of the like films of HfO2 and Hf0.5Zr0.5O2.", "r²SCAN+rVV10": 2.136, "r²SCAN": 1.887, "PBEsol": 1.777, "LDA": 2.036, "one-shot HSE06": 1.755, "HSE06": 1.753}, {"member": "tetragonal (P4₂/nmc), (001)", "r²SCAN+rVV10": 1.629, "r²SCAN": 1.37, "PBEsol": 1.338, "LDA": 1.645, "one-shot HSE06": 1.254, "HSE06": 1.258}, {"member": "tetragonal (P4₂/nmc), (110)", "note": "It keeps its phase only while its symmetry is held.", "r²SCAN+rVV10": 2.355, "r²SCAN": 2.098, "PBEsol": 2.031, "LDA": 2.349, "one-shot HSE06": 2.006, "HSE06": 2.005}], "agreement": {"margin": 0.02, "all methods": {"on_each_member's_sign": {"agree": 9, "disagree": 0}, "on_each_pair's_order": {"agree": 28, "disagree": 1, "too_close_to_tell": 7}}, "r²SCAN against r²SCAN+rVV10": {"on_each_member's_sign": {"agree": 9, "disagree": 0}, "on_each_pair's_order": {"agree": 32, "disagree": 0, "too_close_to_tell": 4}, "mean_difference": -0.244, "mean_absolute_difference_as_percent_of_the_mean_size": 12.3, "mean_absolute_difference_in_changes_between_members_as_percent_of_their_mean_size": 7.2}, "PBEsol against r²SCAN+rVV10": {"on_each_member's_sign": {"agree": 9, "disagree": 0}, "on_each_pair's_order": {"agree": 32, "disagree": 0, "too_close_to_tell": 4}, "mean_difference": -0.351, "mean_absolute_difference_as_percent_of_the_mean_size": 17.6, "mean_absolute_difference_in_changes_between_members_as_percent_of_their_mean_size": 22.7}, "LDA against r²SCAN+rVV10": {"on_each_member's_sign": {"agree": 9, "disagree": 0}, "on_each_pair's_order": {"agree": 31, "disagree": 1, "too_close_to_tell": 4}, "mean_difference": -0.095, "mean_absolute_difference_as_percent_of_the_mean_size": 5.2, "mean_absolute_difference_in_changes_between_members_as_percent_of_their_mean_size": 38.2}, "one-shot HSE06 against r²SCAN+rVV10": {"on_each_member's_sign": {"agree": 9, "disagree": 0}, "on_each_pair's_order": {"agree": 32, "disagree": 0, "too_close_to_tell": 4}, "mean_difference": -0.366, "mean_absolute_difference_as_percent_of_the_mean_size": 18.4, "mean_absolute_difference_in_changes_between_members_as_percent_of_their_mean_size": 15.1}, "HSE06 against r²SCAN+rVV10": {"on_each_member's_sign": {"agree": 7, "disagree": 0}, "on_each_pair's_order": {"agree": 19, "disagree": 0, "too_close_to_tell": 2}, "mean_difference": -0.354, "mean_absolute_difference_as_percent_of_the_mean_size": 17.7, "mean_absolute_difference_in_changes_between_members_as_percent_of_their_mean_size": 8.4}}}, {"quantity": "the film's energy over the compound's usual crystal, in meV per cation", "methods_and_checks": ["Single points, in VASP unless another code is named, on r²SCAN+rVV10 structures that the learned potential PET-MAD searched, at 0 K with static nuclei. One-shot HSE06 is HSE06's energy and levels on r²SCAN+rVV10's orbitals, without self-consistency. r²SCAN+rVV10's bare surface energies, as means over Wulff shapes, against 17 measured on oxides, nearly all by calorimetry on powders: 28% off on average (our mark is 25%), and 7 are too large in size; the changes between them are 79% off (mark 50%), and 37 of 49 go the right way. This missed our marks. The measurements disagree too: monoclinic ZrO2 has 3.45 J/m² by its heat of solution (Radha et al., 2009), and 1.93 by that of adsorbing water (Drazin and Castro, 2015). r²SCAN+rVV10's shifts of the outer atoms, against 18 from diffraction on TiO2, Al2O3, MgO and ZnO: 64% off on average (our mark is 40%), and 12 are too large in size; 16 of 18 have the right sign. This missed our marks. A search with twice the effort, from another seed, found a lower form, by over 0.02 J/m², in 0 of 40 bare films that keep their phase. The largest gain was 0.00 J/m², or 0% of their mean surface energy. The records give the forms so found, but a film with no such start may have missed as much."], "members": [{"member": "antipolar orthorhombic (Pbca), (001)", "note": "A film that we count as having left this phase is 0.21 J/m² lower in r²SCAN+rVV10. It narrowly fails our marks itself, but is counted as keeping its phase, since it has a thicker film's faces. Any faces with which it leaves its phase are passed over, so its faces needn't be those that it has at other thicknesses. It was cut through a plane of cations, which left at least one face grooved or stepped, with its outer plane only partly filled. Its layers here are equal groups of cations in order of their heights as cut, and one may span two planes.", "r²SCAN+rVV10": 830.6, "r²SCAN": 741.6, "PBEsol": 683.6, "LDA": 771.0, "one-shot HSE06": 700.1}, {"member": "antipolar orthorhombic (Pbca), (010)", "note": "A film that we count as having left this phase is 0.20 J/m² lower in r²SCAN+rVV10. Any faces with which it leaves its phase are passed over, so its faces needn't be those that it has at other thicknesses.", "r²SCAN+rVV10": 793.8, "r²SCAN": 712.5, "PBEsol": 656.6, "LDA": 730.7, "one-shot HSE06": 658.1}, {"member": "antipolar orthorhombic (Pbca), (100)", "note": "A film that we count as having left this phase is 0.32 J/m² lower in r²SCAN+rVV10. Any faces with which it leaves its phase are passed over, so its faces needn't be those that it has at other thicknesses.", "r²SCAN+rVV10": 901.4, "r²SCAN": 821.2, "PBEsol": 758.8, "LDA": 837.3, "one-shot HSE06": 784.4, "HSE06": 783.5}, {"member": "cubic (Fm-3m), (100)", "note": "It has left its phase, as it was cut, and its middle fits the tetragonal (P4₂/nmc) crystal.", "r²SCAN+rVV10": 715.7, "r²SCAN": 630.3, "PBEsol": 615.6, "LDA": 714.2, "one-shot HSE06": 602.0, "HSE06": 602.3}, {"member": "monoclinic (P2₁/c), (001)", "r²SCAN+rVV10": 750.7, "r²SCAN": 650.4, "PBEsol": 637.4, "LDA": 759.8, "one-shot HSE06": 607.2, "HSE06": 607.5}, {"member": "monoclinic (P2₁/c), (010)", "note": "It has left its phase, as it was cut. The levels' k-mesh misses the film's lowest empty level, so its electron affinity and gap aren't given.", "r²SCAN+rVV10": 584.3, "r²SCAN": 493.5, "PBEsol": 479.8, "LDA": 591.3, "one-shot HSE06": 456.2, "HSE06": 456.9}, {"member": "monoclinic (P2₁/c), (100)", "r²SCAN+rVV10": 838.8, "r²SCAN": 745.0, "PBEsol": 687.2, "LDA": 782.6, "one-shot HSE06": 699.9, "HSE06": 699.0}, {"member": "non-polar orthorhombic (Pbcn), (001)", "note": "It has left its phase, as it was cut. ZrO2's free Pbcn crystal isn't quite a minimum in r²SCAN+rVV10. ", "r²SCAN+rVV10": 889.8, "r²SCAN": 763.8, "PBEsol": 740.9, "LDA": 893.9, "one-shot HSE06": 684.4, "HSE06": 683.9}, {"member": "non-polar orthorhombic (Pbcn), (100)", "note": "It has left its phase, as it was cut. ZrO2's free Pbcn crystal isn't quite a minimum in r²SCAN+rVV10. ", "r²SCAN+rVV10": 926.5, "r²SCAN": 820.3, "PBEsol": 782.9, "LDA": 915.8, "one-shot HSE06": 788.6, "HSE06": 787.6}, {"member": "polar orthorhombic (Pca2₁), (001)", "note": "It has left its phase, as it was cut.", "r²SCAN+rVV10": 752.6, "r²SCAN": 653.7, "PBEsol": 637.6, "LDA": 756.0, "one-shot HSE06": 609.6, "HSE06": 609.9}, {"member": "polar orthorhombic (Pca2₁), (010)", "note": "A film that we count as having left this phase is 0.32 J/m² lower in r²SCAN+rVV10. Any faces with which it leaves its phase are passed over, so its faces needn't be those that it has at other thicknesses.", "r²SCAN+rVV10": 902.2, "r²SCAN": 821.7, "PBEsol": 759.7, "LDA": 839.2, "one-shot HSE06": 785.4, "HSE06": 784.4}, {"member": "polar orthorhombic (Pca2₁), (100)", "note": "A film that we count as having left this phase is 0.44 J/m² lower in r²SCAN+rVV10. Any faces with which it leaves its phase are passed over, so its faces needn't be those that it has at other thicknesses. The lowest form with which it passes our marks differs from those of the like films of HfO2 and Hf0.5Zr0.5O2.", "r²SCAN+rVV10": 892.8, "r²SCAN": 807.8, "PBEsol": 766.1, "LDA": 857.7, "one-shot HSE06": 767.2, "HSE06": 766.7}, {"member": "tetragonal (P4₂/nmc), (001)", "r²SCAN+rVV10": 718.0, "r²SCAN": 632.3, "PBEsol": 618.4, "LDA": 718.0, "one-shot HSE06": 602.2, "HSE06": 602.7}, {"member": "tetragonal (P4₂/nmc), (110)", "note": "It keeps its phase only while its symmetry is held.", "r²SCAN+rVV10": 1033.0, "r²SCAN": 945.9, "PBEsol": 917.0, "LDA": 1024.3, "one-shot HSE06": 924.7, "HSE06": 923.2}], "agreement": {"margin": 3.0, "all methods": {"on_each_member's_sign": {"agree": 14, "disagree": 0}, "on_each_pair's_order": {"agree": 76, "disagree": 10, "too_close_to_tell": 5}}, "r²SCAN against r²SCAN+rVV10": {"on_each_member's_sign": {"agree": 14, "disagree": 0}, "on_each_pair's_order": {"agree": 85, "disagree": 0, "too_close_to_tell": 6}, "mean_difference": -92.2, "mean_absolute_difference_as_percent_of_the_mean_size": 11.2, "mean_absolute_difference_in_changes_between_members_as_percent_of_their_mean_size": 10.2}, "PBEsol against r²SCAN+rVV10": {"on_each_member's_sign": {"agree": 14, "disagree": 0}, "on_each_pair's_order": {"agree": 85, "disagree": 2, "too_close_to_tell": 4}, "mean_difference": -128.0, "mean_absolute_difference_as_percent_of_the_mean_size": 15.5, "mean_absolute_difference_in_changes_between_members_as_percent_of_their_mean_size": 17.2}, "LDA against r²SCAN+rVV10": {"on_each_member's_sign": {"agree": 14, "disagree": 0}, "on_each_pair's_order": {"agree": 81, "disagree": 6, "too_close_to_tell": 4}, "mean_difference": -24.2, "mean_absolute_difference_as_percent_of_the_mean_size": 3.3, "mean_absolute_difference_in_changes_between_members_as_percent_of_their_mean_size": 26.6}, "one-shot HSE06 against r²SCAN+rVV10": {"on_each_member's_sign": {"agree": 14, "disagree": 0}, "on_each_pair's_order": {"agree": 84, "disagree": 2, "too_close_to_tell": 5}, "mean_difference": -133.0, "mean_absolute_difference_as_percent_of_the_mean_size": 16.1, "mean_absolute_difference_in_changes_between_members_as_percent_of_their_mean_size": 17.9}, "HSE06 against r²SCAN+rVV10": {"on_each_member's_sign": {"agree": 12, "disagree": 0}, "on_each_pair's_order": {"agree": 61, "disagree": 1, "too_close_to_tell": 4}, "mean_difference": -133.0, "mean_absolute_difference_as_percent_of_the_mean_size": 16.1, "mean_absolute_difference_in_changes_between_members_as_percent_of_their_mean_size": 18.1}}}, {"quantity": "the film's gap, in eV", "methods_and_checks": ["Single points, in VASP unless another code is named, on r²SCAN+rVV10 structures that the learned potential PET-MAD searched, at 0 K with static nuclei. One-shot HSE06 is HSE06's energy and levels on r²SCAN+rVV10's orbitals, without self-consistency. The crystals' ionisation energies in HSE06, one-shot or self-consistent, against 9 from photoemission on oxides and GaN: 7% off on average (our mark is 10%), and 3 are too large in size; the changes between them are 71% off (mark 50%), and 24 of 27 go the right way. This missed our marks. A search with twice the effort, from another seed, found a lower form, by over 0.02 J/m², in 0 of 40 bare films that keep their phase. The largest gain was 0.00 J/m², or 0% of their mean surface energy. The records give the forms so found, but a film with no such start may have missed as much. One-shot gaps are wider than self-consistent ones by 10% in TiO2, 32% in CeO2, and within 5% of them in our other compounds that had both."], "members": [{"member": "antipolar orthorhombic (Pbca), (001)", "note": "A film that we count as having left this phase is 0.21 J/m² lower in r²SCAN+rVV10. It narrowly fails our marks itself, but is counted as keeping its phase, since it has a thicker film's faces. Any faces with which it leaves its phase are passed over, so its faces needn't be those that it has at other thicknesses. It was cut through a plane of cations, which left at least one face grooved or stepped, with its outer plane only partly filled. Its layers here are equal groups of cations in order of their heights as cut, and one may span two planes.", "r²SCAN+rVV10": 3.81, "one-shot HSE06": 4.97}, {"member": "antipolar orthorhombic (Pbca), (010)", "note": "A film that we count as having left this phase is 0.20 J/m² lower in r²SCAN+rVV10. Any faces with which it leaves its phase are passed over, so its faces needn't be those that it has at other thicknesses.", "r²SCAN+rVV10": 3.69, "one-shot HSE06": 4.93}, {"member": "antipolar orthorhombic (Pbca), (100)", "note": "A film that we count as having left this phase is 0.32 J/m² lower in r²SCAN+rVV10. Any faces with which it leaves its phase are passed over, so its faces needn't be those that it has at other thicknesses.", "r²SCAN+rVV10": 4.12, "one-shot HSE06": 5.27, "HSE06": 5.17}, {"member": "cubic (Fm-3m), (100)", "note": "It has left its phase, as it was cut, and its middle fits the tetragonal (P4₂/nmc) crystal.", "r²SCAN+rVV10": 3.95, "one-shot HSE06": 5.17, "HSE06": 5.05}, {"member": "monoclinic (P2₁/c), (001)", "r²SCAN+rVV10": 3.97, "one-shot HSE06": 5.17, "HSE06": 5.05}, {"member": "monoclinic (P2₁/c), (010)", "note": "It has left its phase, as it was cut. The levels' k-mesh misses the film's lowest empty level, so its electron affinity and gap aren't given."}, {"member": "monoclinic (P2₁/c), (100)", "r²SCAN+rVV10": 3.98, "one-shot HSE06": 5.15, "HSE06": 5.03}, {"member": "non-polar orthorhombic (Pbcn), (001)", "note": "It has left its phase, as it was cut. ZrO2's free Pbcn crystal isn't quite a minimum in r²SCAN+rVV10. ", "r²SCAN+rVV10": 4.47, "one-shot HSE06": 5.69, "HSE06": 5.57}, {"member": "non-polar orthorhombic (Pbcn), (100)", "note": "It has left its phase, as it was cut. ZrO2's free Pbcn crystal isn't quite a minimum in r²SCAN+rVV10. ", "r²SCAN+rVV10": 4.02, "one-shot HSE06": 5.18, "HSE06": 5.07}, {"member": "polar orthorhombic (Pca2₁), (001)", "note": "It has left its phase, as it was cut.", "r²SCAN+rVV10": 3.99, "one-shot HSE06": 5.19, "HSE06": 5.06}, {"member": "polar orthorhombic (Pca2₁), (010)", "note": "A film that we count as having left this phase is 0.32 J/m² lower in r²SCAN+rVV10. Any faces with which it leaves its phase are passed over, so its faces needn't be those that it has at other thicknesses.", "r²SCAN+rVV10": 4.11, "one-shot HSE06": 5.26, "HSE06": 5.16}, {"member": "polar orthorhombic (Pca2₁), (100)", "note": "A film that we count as having left this phase is 0.44 J/m² lower in r²SCAN+rVV10. Any faces with which it leaves its phase are passed over, so its faces needn't be those that it has at other thicknesses. The lowest form with which it passes our marks differs from those of the like films of HfO2 and Hf0.5Zr0.5O2.", "r²SCAN+rVV10": 3.5, "one-shot HSE06": 4.7, "HSE06": 4.57}, {"member": "tetragonal (P4₂/nmc), (001)", "r²SCAN+rVV10": 3.94, "one-shot HSE06": 5.16, "HSE06": 5.04}, {"member": "tetragonal (P4₂/nmc), (110)", "note": "It keeps its phase only while its symmetry is held.", "r²SCAN+rVV10": 3.49, "one-shot HSE06": 4.7, "HSE06": 4.58}], "agreement": {"margin": 0.05, "all methods": {"on_each_member's_sign": {"agree": 13, "disagree": 0}, "on_each_pair's_order": {"agree": 60, "disagree": 0, "too_close_to_tell": 18}}, "one-shot HSE06 against r²SCAN+rVV10": {"on_each_member's_sign": {"agree": 13, "disagree": 0}, "on_each_pair's_order": {"agree": 60, "disagree": 0, "too_close_to_tell": 18}, "mean_difference": 1.19, "mean_absolute_difference_as_percent_of_the_mean_size": 30.4, "mean_absolute_difference_in_changes_between_members_as_percent_of_their_mean_size": 12.2}, "HSE06 against r²SCAN+rVV10": {"on_each_member's_sign": {"agree": 11, "disagree": 0}, "on_each_pair's_order": {"agree": 38, "disagree": 0, "too_close_to_tell": 17}, "mean_difference": 1.07, "mean_absolute_difference_as_percent_of_the_mean_size": 27.1, "mean_absolute_difference_in_changes_between_members_as_percent_of_their_mean_size": 8.6}}}, {"quantity": "the crystal's ionisation energy through the film's faces, as their mean, in eV", "methods_and_checks": ["Single points, in VASP unless another code is named, on r²SCAN+rVV10 structures that the learned potential PET-MAD searched, at 0 K with static nuclei. One-shot HSE06 is HSE06's energy and levels on r²SCAN+rVV10's orbitals, without self-consistency. The crystals' ionisation energies in HSE06, one-shot or self-consistent, against 9 from photoemission on oxides and GaN: 7% off on average (our mark is 10%), and 3 are too large in size; the changes between them are 71% off (mark 50%), and 24 of 27 go the right way. This missed our marks. A search with twice the effort, from another seed, found a lower form, by over 0.02 J/m², in 0 of 40 bare films that keep their phase. The largest gain was 0.00 J/m², or 0% of their mean surface energy. The records give the forms so found, but a film with no such start may have missed as much. One-shot gaps are wider than self-consistent ones by 10% in TiO2, 32% in CeO2, and within 5% of them in our other compounds that had both."], "members": [{"member": "antipolar orthorhombic (Pbca), (001)", "note": "A film that we count as having left this phase is 0.21 J/m² lower in r²SCAN+rVV10. It narrowly fails our marks itself, but is counted as keeping its phase, since it has a thicker film's faces. Any faces with which it leaves its phase are passed over, so its faces needn't be those that it has at other thicknesses. It was cut through a plane of cations, which left at least one face grooved or stepped, with its outer plane only partly filled. Its layers here are equal groups of cations in order of their heights as cut, and one may span two planes.", "r²SCAN+rVV10": 7.63, "one-shot HSE06": 8.39}, {"member": "antipolar orthorhombic (Pbca), (010)", "note": "A film that we count as having left this phase is 0.20 J/m² lower in r²SCAN+rVV10. Any faces with which it leaves its phase are passed over, so its faces needn't be those that it has at other thicknesses.", "r²SCAN+rVV10": 8.87, "one-shot HSE06": 9.63}, {"member": "antipolar orthorhombic (Pbca), (100)", "note": "A film that we count as having left this phase is 0.32 J/m² lower in r²SCAN+rVV10. Any faces with which it leaves its phase are passed over, so its faces needn't be those that it has at other thicknesses.", "r²SCAN+rVV10": 7.75, "one-shot HSE06": 8.5, "HSE06": 8.51}, {"member": "cubic (Fm-3m), (100)", "note": "It has left its phase, as it was cut, and its middle fits the tetragonal (P4₂/nmc) crystal."}, {"member": "monoclinic (P2₁/c), (001)", "r²SCAN+rVV10": 7.64, "one-shot HSE06": 8.38, "HSE06": 8.36}, {"member": "monoclinic (P2₁/c), (010)", "note": "It has left its phase, as it was cut. The levels' k-mesh misses the film's lowest empty level, so its electron affinity and gap aren't given."}, {"member": "monoclinic (P2₁/c), (100)", "r²SCAN+rVV10": 7.78, "one-shot HSE06": 8.51, "HSE06": 8.52}, {"member": "non-polar orthorhombic (Pbcn), (001)", "note": "It has left its phase, as it was cut. ZrO2's free Pbcn crystal isn't quite a minimum in r²SCAN+rVV10. "}, {"member": "non-polar orthorhombic (Pbcn), (100)", "note": "It has left its phase, as it was cut. ZrO2's free Pbcn crystal isn't quite a minimum in r²SCAN+rVV10. "}, {"member": "polar orthorhombic (Pca2₁), (001)", "note": "It has left its phase, as it was cut."}, {"member": "polar orthorhombic (Pca2₁), (010)", "note": "A film that we count as having left this phase is 0.32 J/m² lower in r²SCAN+rVV10. Any faces with which it leaves its phase are passed over, so its faces needn't be those that it has at other thicknesses.", "r²SCAN+rVV10": 7.63, "one-shot HSE06": 8.38, "HSE06": 8.4}, {"member": "polar orthorhombic (Pca2₁), (100)", "note": "A film that we count as having left this phase is 0.44 J/m² lower in r²SCAN+rVV10. Any faces with which it leaves its phase are passed over, so its faces needn't be those that it has at other thicknesses. The lowest form with which it passes our marks differs from those of the like films of HfO2 and Hf0.5Zr0.5O2.", "r²SCAN+rVV10": 7.88, "one-shot HSE06": 8.63, "HSE06": 8.65}, {"member": "tetragonal (P4₂/nmc), (001)", "r²SCAN+rVV10": 7.98, "one-shot HSE06": 8.71, "HSE06": 8.73}, {"member": "tetragonal (P4₂/nmc), (110)", "note": "It keeps its phase only while its symmetry is held.", "r²SCAN+rVV10": 8.17, "one-shot HSE06": 8.89, "HSE06": 8.92}], "agreement": {"margin": 0.05, "all methods": {"on_each_member's_sign": {"agree": 9, "disagree": 0}, "on_each_pair's_order": {"agree": 32, "disagree": 0, "too_close_to_tell": 4}}, "one-shot HSE06 against r²SCAN+rVV10": {"on_each_member's_sign": {"agree": 9, "disagree": 0}, "on_each_pair's_order": {"agree": 32, "disagree": 0, "too_close_to_tell": 4}, "mean_difference": 0.743, "mean_absolute_difference_as_percent_of_the_mean_size": 9.4, "mean_absolute_difference_in_changes_between_members_as_percent_of_their_mean_size": 4.1}, "HSE06 against r²SCAN+rVV10": {"on_each_member's_sign": {"agree": 7, "disagree": 0}, "on_each_pair's_order": {"agree": 19, "disagree": 0, "too_close_to_tell": 2}, "mean_difference": 0.751, "mean_absolute_difference_as_percent_of_the_mean_size": 9.6, "mean_absolute_difference_in_changes_between_members_as_percent_of_their_mean_size": 9.1}}}, {"quantity": "the mean surface stress, in N/m", "methods_and_checks": ["Single points, in VASP unless another code is named, on r²SCAN+rVV10 structures that the learned potential PET-MAD searched, at 0 K with static nuclei. One-shot HSE06 is HSE06's energy and levels on r²SCAN+rVV10's orbitals, without self-consistency. It hasn't been checked against measurements. A search with twice the effort, from another seed, found a lower form, by over 0.02 J/m², in 0 of 40 bare films that keep their phase. The largest gain was 0.00 J/m², or 0% of their mean surface energy. The records give the forms so found, but a film with no such start may have missed as much."], "members": [{"member": "antipolar orthorhombic (Pbca), (001)", "note": "A film that we count as having left this phase is 0.21 J/m² lower in r²SCAN+rVV10. It narrowly fails our marks itself, but is counted as keeping its phase, since it has a thicker film's faces. Any faces with which it leaves its phase are passed over, so its faces needn't be those that it has at other thicknesses. It was cut through a plane of cations, which left at least one face grooved or stepped, with its outer plane only partly filled. Its layers here are equal groups of cations in order of their heights as cut, and one may span two planes.", "r²SCAN+rVV10": -0.1}, {"member": "antipolar orthorhombic (Pbca), (010)", "note": "A film that we count as having left this phase is 0.20 J/m² lower in r²SCAN+rVV10. Any faces with which it leaves its phase are passed over, so its faces needn't be those that it has at other thicknesses.", "r²SCAN+rVV10": -3.31}, {"member": "antipolar orthorhombic (Pbca), (100)", "note": "A film that we count as having left this phase is 0.32 J/m² lower in r²SCAN+rVV10. Any faces with which it leaves its phase are passed over, so its faces needn't be those that it has at other thicknesses.", "r²SCAN+rVV10": -0.93}, {"member": "cubic (Fm-3m), (100)", "note": "It has left its phase, as it was cut, and its middle fits the tetragonal (P4₂/nmc) crystal."}, {"member": "monoclinic (P2₁/c), (001)", "r²SCAN+rVV10": 3.38}, {"member": "monoclinic (P2₁/c), (010)", "note": "It has left its phase, as it was cut. The levels' k-mesh misses the film's lowest empty level, so its electron affinity and gap aren't given."}, {"member": "monoclinic (P2₁/c), (100)", "r²SCAN+rVV10": 0.0}, {"member": "non-polar orthorhombic (Pbcn), (001)", "note": "It has left its phase, as it was cut. ZrO2's free Pbcn crystal isn't quite a minimum in r²SCAN+rVV10. "}, {"member": "non-polar orthorhombic (Pbcn), (100)", "note": "It has left its phase, as it was cut. ZrO2's free Pbcn crystal isn't quite a minimum in r²SCAN+rVV10. "}, {"member": "polar orthorhombic (Pca2₁), (001)", "note": "It has left its phase, as it was cut."}, {"member": "polar orthorhombic (Pca2₁), (010)", "note": "A film that we count as having left this phase is 0.32 J/m² lower in r²SCAN+rVV10. Any faces with which it leaves its phase are passed over, so its faces needn't be those that it has at other thicknesses.", "r²SCAN+rVV10": -0.74}, {"member": "polar orthorhombic (Pca2₁), (100)", "note": "A film that we count as having left this phase is 0.44 J/m² lower in r²SCAN+rVV10. Any faces with which it leaves its phase are passed over, so its faces needn't be those that it has at other thicknesses. The lowest form with which it passes our marks differs from those of the like films of HfO2 and Hf0.5Zr0.5O2.", "r²SCAN+rVV10": -0.43}, {"member": "tetragonal (P4₂/nmc), (001)", "r²SCAN+rVV10": 1.85}, {"member": "tetragonal (P4₂/nmc), (110)", "note": "It keeps its phase only while its symmetry is held.", "r²SCAN+rVV10": 4.02}]}, {"quantity": "the polar shift in the film's middle, as a percentage of the crystal's", "methods_and_checks": ["Single points, in VASP unless another code is named, on r²SCAN+rVV10 structures that the learned potential PET-MAD searched, at 0 K with static nuclei. One-shot HSE06 is HSE06's energy and levels on r²SCAN+rVV10's orbitals, without self-consistency. It hasn't been checked against measurements. A search with twice the effort, from another seed, found a lower form, by over 0.02 J/m², in 0 of 40 bare films that keep their phase. The largest gain was 0.00 J/m², or 0% of their mean surface energy. The records give the forms so found, but a film with no such start may have missed as much."], "members": [{"member": "polar orthorhombic (Pca2₁), (001)", "note": "It has left its phase, as it was cut."}, {"member": "polar orthorhombic (Pca2₁), (010)", "note": "A film that we count as having left this phase is 0.32 J/m² lower in r²SCAN+rVV10. Any faces with which it leaves its phase are passed over, so its faces needn't be those that it has at other thicknesses.", "r²SCAN+rVV10": 112.0}, {"member": "polar orthorhombic (Pca2₁), (100)", "note": "A film that we count as having left this phase is 0.44 J/m² lower in r²SCAN+rVV10. Any faces with which it leaves its phase are passed over, so its faces needn't be those that it has at other thicknesses. The lowest form with which it passes our marks differs from those of the like films of HfO2 and Hf0.5Zr0.5O2.", "r²SCAN+rVV10": 80.0}]}]}